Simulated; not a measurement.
{"formula": "MnAl2TeO8", "space_group": "Cmmm", "property": "lattice thermal conductivity", "of": {"temperature_K": 300}, "method": {"name": "the phonons' Boltzmann equation with three-phonon, four-phonon and isotope scattering but none by spins, and wave-like tunnelling between branches, on forces from r²SCAN+U", "program": "The DFT code, phono3py 4.13 and FourPhonon 1.3, with our own scripts for the force constants", "known_error": "In our test of r²SCAN near 300 K on 44 crystals that are bonded in three dimensions, it lay typically 13% above single crystals' measured values and 50% above polycrystals', and one in ten was off by a factor of 2. None of those was a metal or a magnet, or held hydrogen."}, "notes": ["The conductivity is a mean over directions, for the perfect lattice as it is at 0 K, whether or not that survives to this temperature.", "The force constants were fitted to the forces in 58 randomly displaced supercells, with Born charges found by perturbation theory with PBEsol+U, on the crystal as relaxed in that, with a U of 3.9 eV on Mn.", "The strongest bonds set the cubic forces' share, which says little of a loosely held atom.", "The carriers' medians are weighted by the heat that each mode carries, and that of the free path needn't be the product of the other two. These medians follow whichever modes still carry the heat, so more scattering can raise them.", "Branches are counted from the lowest at each wavevector.", "The phonons' mesh has 686 wavevectors, and a listed mode's share of the heat is that of all its equivalent wavevectors together. The modes nearest Γ also stand for the longer waves that the mesh misses, so their shares, and those of the lowest frequencies, depend on the mesh.", "Tunnelling between branches is in the conductivity, and is left out of the shares of the heat and of the medians.", "The grains' walls are taken to scatter every phonon. The values by axis within one grain include tunnelling.", "The crystal is taken as perfectly ordered, and any mixing of its elements on one kind of site, as in a solid solution, would usually lower the conductivity, and greatly if their masses differ widely.", "An element's sites are numbered in the order in which the structure lists them.", "The heat capacity and the diffusivity too are the vibrations' alone.", "Wavevectors q are in the reciprocal axes of the conventional cell.", "The values leave out spin–orbit coupling.", "The remaining notes are on the crystal's structure and ground state.", "In our tests on oxides, the gap in r²SCAN with a U missed measured ones by 0.5 eV on average, and was about as often too wide as too narrow.", "r²SCAN+U can choose the wrong magnetic order, or give one to a crystal that really has none."], "structure": {"cell": {"a": 6.172, "b": 6.412, "c": 5.829}, "sites": [["Mn", "2a", 0, 0, 0], ["Al", "4l", 0, 0.5, 0.2395], ["Te", "2d", 0, 0, 0.5], ["O", "4g", 0.3037, 0, 0], ["O", "4h", 0.3097, 0, 0.5], ["O", "8n", 0, 0.1951, 0.2498]], "relaxed_in": "r²SCAN+U (U = 1.7 eV on Mn)", "starting_structure": "a calculated one from the Alexandria database"}, "values": {"conductivity_W_per_m_K": 37, "conductivity_by_axis_W_per_m_K": {"a": 40, "b": 23, "c": 46}, "isotopically_pure_conductivity_W_per_m_K": 37, "conductivity_in_100_nm_grains_W_per_m_K": 19, "conductivity_by_axis_within_one_100_nm_grain_W_per_m_K": {"a": 20, "b": 12, "c": 25}, "frequency_below_which_heat_is_carried_in_100_nm_grains_cm-1": {"50%": 170, "90%": 401}, "percent_of_heat_by_the_lowest_three_branches_in_100_nm_grains": 57, "lattice_thermal_diffusivity_mm2_per_s": 13, "isochoric_heat_capacity_MJ_per_m3_K": 2.88, "heat_carriers": {"median_free_path_nm": 85, "median_speed_km_per_s": 4.7, "median_lifetime_ps": 16, "percent_of_heat_capacity_that_carries_half_the_heat": 1.2}, "frequency_below_which_heat_is_carried_cm-1": {"50%": 115, "90%": 319}, "percent_of_heat_by_frequency_cm-1": {"0 to 50": 13, "50 to 100": 25, "100 to 150": 23, "150 to 200": 15, "200 to 250": 6, "250 to 300": 4, "300 to 350": 3, "350 to 400": 3, "400 to 450": 2, "over 450": 3}, "percent_of_heat_by_branch": {"1": 28, "2": 24, "3": 23, "4": 4, "5": 2, "6": 2, "7 to 36": 16}, "modes_that_carry_the_most_heat": [{"branch": 3, "at": "q = (0, 0, 1/7)", "equivalent_wavevectors": 2, "frequency_cm-1": 80, "speed_km_per_s": 9.6, "lifetime_ps": 71, "percent_of_heat": 3.7}, {"branch": 1, "at": "q = (0, 1/7, 0)", "equivalent_wavevectors": 2, "frequency_cm-1": 26, "speed_km_per_s": 3.5, "lifetime_ps": 530, "percent_of_heat": 3.2}, {"branch": 3, "at": "q = (1/7, 1/7, 0)", "equivalent_wavevectors": 4, "frequency_cm-1": 87, "speed_km_per_s": 9.4, "lifetime_ps": 39, "percent_of_heat": 3.0}, {"branch": 1, "at": "q = (1/7, 0, 0)", "equivalent_wavevectors": 2, "frequency_cm-1": 27, "speed_km_per_s": 3.6, "lifetime_ps": 360, "percent_of_heat": 2.4}, {"branch": 1, "at": "q = (1/7, 0, 1/7)", "equivalent_wavevectors": 4, "frequency_cm-1": 52, "speed_km_per_s": 4.9, "lifetime_ps": 100, "percent_of_heat": 2.2}, {"branch": 2, "at": "q = (0, 0, 1/7)", "equivalent_wavevectors": 2, "frequency_cm-1": 44, "speed_km_per_s": 5.3, "lifetime_ps": 140, "percent_of_heat": 2.2}, {"branch": 3, "at": "q = (1/7, 1/7, 1/7)", "equivalent_wavevectors": 8, "frequency_cm-1": 116, "speed_km_per_s": 8.3, "lifetime_ps": 20, "percent_of_heat": 2.1}, {"branch": 2, "at": "q = (1/7, 0, 1/7)", "equivalent_wavevectors": 4, "frequency_cm-1": 73, "speed_km_per_s": 6.3, "lifetime_ps": 56, "percent_of_heat": 2.0}], "heat_capacity_weighted_anharmonic_linewidth_percent_of_frequency": 0.71, "cubic_forces_at_classical_thermal_displacements_percent_of_harmonic": 11, "four_phonon_percent_of_heat_carrying_phonons_scattering": 3, "tunnelling_percent_of_conductivity": 1}, "ground_state": {"method": "r²SCAN+U", "program": "dft", "energy_above_hull_meV_per_atom": 40, "magnetic_order": "antiferromagnetic"}, "notes_on_the_results": {"notes": ["The forces are those of the antiferromagnetic state that was calculated, at 0 K. Its spins then have less symmetry than the crystal, so the fit averages the force constants over their domains, and misses the harmonic forces by 0.9%. Heat that the spins carry is left out, and so is their scattering of phonons. That scattering would lower the lattice's part, above all where the spins are disordered. In our test at 300 K, MnF₂, MnO and MnTe, and NiO and Fe₂O₃ with a U, came out at 0.7 to 1.4 times their measured conductivities, but Cr₂O₃ at 3.4 times.", "The conductivity would be 3% higher without four-phonon scattering, and 1% higher in the relaxation-time approximation.", "Our own correction for the longest sound waves, which phono3py's mesh samples poorly, gives 14% of the conductivity.", "By the fitted force constants, the lowest optical mode at Γ is 162 cm⁻¹, with 100% of its kinetic energy on O (51% on O3 and 28% on O2); and the lowest mode of the waves that double the cell, at q = (0, 0, 1/2), is 127 cm⁻¹, moving the atoms mostly along b, with 68% of its kinetic energy on Te, 18% on O (11% on O3) and 15% on Al. A mode can be low because its atoms are heavy, so these shares needn't show which atom is held most loosely.", "A separate calculation of its harmonic spectrum, by frozen waves, found no imaginary mode at its own wavevectors."]}, "run_times": {"this_property": ["Drawing of randomly displaced supercells: 2 s on 4 vCPUs (AMD EPYC).", "r²SCAN+U single point, 62 runs (spin-polarised): from 15 s (72 atoms, 2×2×2 k-mesh) to 91 s (120 atoms, 9 k-points) on 16 vCPUs, summing to 40 min.", "PBEsol+U single point (24 atoms, 45 k-points, spin-polarised): 12 s on 4 vCPUs (AMD EPYC).", "PBEsol+U single point (24 atoms, 175 k-points, spin-polarised): 12 s on 16 vCPUs (AMD EPYC).", "PBEsol+U relaxation (24 atoms, 45 k-points, spin-polarised, 7 steps): 8 s on 16 vCPUs (AMD EPYC).", "PBEsol+U single point with band energies, 2 runs (24 atoms, 175 k-points, spin-polarised): 14 s (bands at 16 k-points) and 23 s (bands at 96 k-points) on 16 vCPUs (AMD EPYC).", "PBEsol+U DFPT permittivity and Born charges with their ground state (24 atoms, 120 k-points, further k-points of its own for the field's response, spin-polarised): 59 s on 16 vCPUs (AMD EPYC).", "phono3py and FourPhonon, phonon Boltzmann transport with three-phonon scattering and randomly sampled four-phonon processes, after a fit of force constants to given forces (12 atoms, 686 three-phonon q-points): 3.1 min on 16 vCPUs (Intel Xeon).", "Together these used 12 vCPU-hours."]}}